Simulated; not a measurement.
{"film": "Ti5Si3", "face": "Ti₅Si₃(0001)", "precursor": "Ti(CH3)2Cp2", "co_reactants": ["SiH3Cl"], "abbreviations": {"CpH": "cyclopentadiene, C5H6", "Cp": "cyclopentadienyl, C5H5"}, "about": "A calculated cycle of thermal atomic layer deposition (ALD), in growth on one face of the film itself, so it says nothing of nucleation on another material. Its values are calculated, and use a measurement only where they say so. The precursor and the process may never have been tried, and volatility wasn't calculated. * marks an adsorbed species, (g) a gas and (s) a solid. Formulas show which atoms are joined, and no multiple bonds.", "caveat": "In rev-vdW-DF2's tests of this slab with Cl, CO and an adatom, a finer k-mesh than the energies' moved an energy of adsorption by up to 0.005 eV (0.2%), and more held layers by 0.08 eV (3.8%), where the percentages are of those energies' mean size. The moments lie in the slab's held underside, and the calculated crystal has none. They vary by a few μB a cell with the method and the k-mesh, at little cost in energy. r²SCAN+rVV10 would make the clean slab a stronger magnet, and 10 meV an atom lower than without spin, but that state isn't used.", "series": ["Thermal ALD on Ti₅Si₃(0001) with SiH3Cl, in which the metal's precursor changes", "Thermal ALD on Ti₅Si₃(0001) from Ti(CH3)2Cp2, in which the co-reactant changes", "Thermal ALD from Ti(CH3)2Cp2 and SiH3Cl, in which the film or its face changes"], "conditions": "Ti(CH3)2Cp2 at 10 Pa for 2 s, then SiH3Cl at 100 Pa for 10 s, each followed by 5 s in vacuum.", "method": {"slab": "The slab was cut from the crystal at rev-vdW-DF2's lattice (a = 7.444, c = 5.105 Å), and is 7.7 Å thick, with its lowest 53% of atoms held and Si and Ti outermost. In rev-vdW-DF2 it had the lowest surface energy of 13 endings of 3 low-index faces that aren't polar, each in its smallest cell, at chemical potentials midway between those of the film's equilibria with its two neighbouring solids. It's a magnet in rev-vdW-DF2, with up to 0.3 μB on an atom, and the learned potentials that proposed its structures take no spin.", "dft": "Plane-wave PAW DFT in our DFT code. Each adsorbed fragment and each step was calculated alone on a slab about 11 to 14 Å wide. Learned potentials proposed poses and paths, and rev-vdW-DF2 gave the structures and the adsorbates' harmonic vibrations. r²SCAN+rVV10, optB88-vdW and RPBE are single points on those. optB88-vdW is close kin to rev-vdW-DF2, so their agreement shows little. RPBE has no dispersion, and can leave a molecule unbound on those structures, which acts as a false barrier to its landing, so its kinetics means little for bulky precursors. r²SCAN+rVV10 would make this slab a magnet, so for states with a moment it ran without spin, and rev-vdW-DF2's change with spin was added. ", "network": "The steps were listed by rule: the loss of each ligand, the scissions of small fragments, chosen transfers of H and of ligands, and the ways to volatile products. A step outside that list may be faster. A metal complex or silane that any of our cycles doses is taken only in the pose in which it lands, even where a step makes it on the face. Some have a form that is lower by 0.2 to about 2 eV, so such a step can be far too slow. A larger ligand breaks down only by the one or two routes that a rough search with the learned potential PET-MAD found easiest, and takes H in one order. That choice matters: for one Ru precursor, adding other cycles' carbon fragments cut the growth 7 to 600 times, and the precursor's own deposition thousands of times.", "rates": "Harmonic transition-state theory, on the adsorbates' own modes less a saddle's lowest, with those under 50 cm⁻¹ raised to that, and ideal gases with their full entropy. There's no tunnelling, and equivalent paths count once. Diffusion and a molecule's landing in its adsorbed state are assumed to have no barrier. An atom joins or leaves a solid, with no barrier, as a bare adatom. On a flat face a lone one usually lies well above the solid, so the last ligand may leave more easily at a real step or island. A metal atom can also do so with one of the face's O, as at a kink, and in a further run with one halogen. Either can give etching, which may or may not be real. Where DFT's layers of a compound film's own elements, or of Al or Zn, gather into islands, atoms also pass straight between those and the solids, which can speed etching as well as growth, though a step's values are a lone adatom's. Other atoms first have to leave theirs.", "simulation": "Our own mean-field rate equations, with 15 sites a nm² and nothing fitted to measurements, ran from the clean face for up to 100 cycles. Residues can go on building up for thousands, so even a growth that isn't marked as still changing may later fall, or stop. By-products never return, one with a metal, Si or B but no C or H leaves no faster than its vapour pressure in that functional allows (where it isn't also a reactant, and the calculated solids and 100 Pa of O2 can make it up; RPBE's is often many powers of ten above the others', and can give false etching), and the face keeps its structure. In a cycle, residues stay on top and block the face, and a solid that their chemical potentials favour is only noted. The precursor was also run by itself, on the steps that all its cycles on this face share, and once more with its metal's carbides, nitrides, oxides and phosphides free to grow and one atomic layer of the film within reach. Any carbon of its own can also become graphite, with no barrier, in a third such run, and in no other. In those three its own O, and its N except on a nitride, are crowded as its other fragments are. No other solid has a surface of its own, so the model can miss the growth of an oxide that ends a real window. The cycles ended sooner only where they repeated exactly, or were very slow to integrate. Any others are marked as still changing if their deposit varied by over 5% plus 0.005 atoms a nm² in the last 30, unless they swing. A swing's mean can depend on the time steps. The metal and each calculated compound of the film's two elements can grow, with no barrier to nucleation or to mixing, though a bare metal atom reaches a compound only through its pure solid, and one atomic layer of the earlier film can react in each cycle, or in the whole of a reactant's run by itself. Many windows rest on that depth. Si or B that nothing takes up stays adsorbed, so its dose limits itself by assumption. Bare foreign adatoms that are under 1e-20 a site name no solid, unless the face also holds islands of them, or bare carbon chains.", "crowding": "A fragment's binding weakens as in DFT's layers of it, or of one with the same two or more atoms other than H, and steeply beyond the densest, which a small cell can make too sharp for a large ligand. Any other, and NH3, is raised by the layer's spreading pressure times its van der Waals footprint, and if it's volatile by at most its binding. Any attraction in DFT's layers is left out, unless single atoms gather into islands. A gas with a calculated vapour pressure counts as volatile above 1e-4 Pa, a sharp switch that can itself start or stop the growth. Only this cycle's own layers lend their curves, so another cycle on this face may crowd the same fragment differently. A molecule that may lie on top of the layer takes almost no room, so one that evaporates slowly can pile up past a layer. A metal complex's saddle is raised as its reactants are, and any other by the mean of its two sides. There are no hydrogen bonds between unlike species, so NH3 and H2O are hindered too much. In 5678 of our rev-vdW-DF2 calculations of a fragment or a saddle in a layer of another, made after this rule was chosen, the mean rise was 0.52 eV, and 0.80 eV by this rule, whose mean error was 0.50 eV (77% of the rises' mean size). 40% of those layers were of O, CO, Cl or F, and 75% on pure metals. A full layer can jam, since a step's products need their whole size in it, which can give a false lack of growth. Growth can be very sensitive to those sizes: making one residue 7% smaller cut one cycle's a hundredfold, and giving fragments that differ only in H their own sizes, in place of one, moved some onsets by over 200 K, in several functionals alike. The model also assumes that H crowds only H, that bare metal atoms crowd only each other, that a co-reactant's own O, N, halogen, Si, B, Al or Zn species crowd only each other (but for O beside a halide or oxide precursor), and that all the rest crowd each other. In DFT's layers those groups do crowd each other. The assumption stands in for a real layer's defects and for reactions on top of it, so the groups' amounts can add up to more than a real face holds. One further run has a single group. Where a layer was calculated in two cells, and its lone fragment binds more strongly in the wider one than in the narrower, that gain is left out, as is any smaller repulsion."}, "checks_against_measurements": ["This model missed our pass mark against published processes (70% of each outcome right, and temperatures within 50 K, better than guessing their median and 75% in order). So did an earlier version, whose cases guided its changes. It ran at its own doses, on flat faces, and is fitted to no case, but wasn't built blind to any. Growth counted, self-limited or not, at any temperature that the paper tried, unless one foreign solid stayed favoured. The figures are rev-vdW-DF2's. Its new cases are too few for a pass. Of 6 processes that grew the metal, it grew it in 3, but all of those are just old cases with one more dose. In 6 that grew an oxide or a nitride, it grew no metal, but nothing else either. For 7 precursors, its temperatures of decomposition were a mean 219 K from the published ones (42% of the absolute temperature; +162 K with its sign), or 120 K (23%; +40 K) if their carbon can become graphite, against 85 K for guessing their median. Many of the published ones are only upper bounds, and one is disputed. On the old cases, which are no test of the changes, it grew the metal in 19 of the 24 that did (RPBE in 4, and rev-vdW-DF2 in 2 if every adsorbate crowds every other), and wrongly in 3 of the 11 that didn't. It was off by 78 K (16%; +58 K) in 18 lowest reported temperatures of growth, against 47 K for guessing, and by 267 K (50%; +255 K) in 8 of decomposition, or 126 K (24%; +37 K) with graphite, against 86 K. Temperatures outside 50 to 650 °C count as those ends, and without graphite 9 of the 15 precursors didn't decompose below 650 °C. Most of the processes that grew the metal burn the ligands of Ru, Rh or Ir, and none confirms the model's growth from a chloride, or of a silicide or an aluminide.", "The model also missed our pass mark on published processes for Co, Cu, Ni, Pt, W and four nitrides, with no silicide or aluminide among them. They were listed beforehand, but the model was then changed after runs on closely related cycles, and a few weren't calculated. In rev-vdW-DF2 it grew the metal in 13 of 15 that did (7 if every adsorbate crowds every other, and 4 in RPBE), though two of those were only a Cu precursor's own decomposition. The count stayed at 13 until more of nitrogen's steps were added, which made it 14, but that came after these results had been seen, so the gain is no test. It grew the metal in just 2 of 12 more that had been set aside as poorer tests. It grew a conducting nitride in 2 of 10 that did, and only from 450 °C. Of 28 that gave an oxide, another nitride or nothing, it wrongly grew the conductor in 11 (4 with that crowding), and nothing in 14. With O₂ or O₃ as the only co-reactant, all 12 processes of Co, Cu, Ni and W really gave oxides, but it gave the metal in 7. It was off by a mean 122 K (23% of the absolute temperature; +89 K with its sign) in 11 lowest reported temperatures of growth, most of all on the nitrides, against 79 K for guessing their median. In 11 temperatures of decomposition, many only bounds and none on Cu or Ni, it was off by 264 K (51%; +264 K), or 135 K (26%; +84 K) with graphite, against 66 K. Those figures count as 650 °C the 2 that didn't grow below that, and the 7 that didn't decompose (1 with graphite).", "Against the tabulated enthalpies of 26 whole reactions of 12 precursors (halides, carbonyls and RuO₄), for each molecule of precursor, the mean absolute error was 1.57 eV (47% of the mean size) in rev-vdW-DF2, 1.59 (47%) in r²SCAN+rVV10, 1.94 (57%) in optB88-vdW and 1.76 (52%) in RPBE. Every one was too far uphill in every method, so the methods' spread doesn't show this error. VASP repeated three of them in all but RPBE, and was a further 0.05 to 0.36 eV uphill (2% to 13% of the error). In rev-vdW-DF2, 93 differences between them of over 0.3 eV (5.1 on average) were 15% off, and 95% had the right sign. So rev-vdW-DF2 missed our pass mark (0.5 eV and 15%). For 3 that burn two precursors' ligands, the mean absolute error was 5.53 eV (8.9% of the mean size) in rev-vdW-DF2, 4.46 (7.1%) in r²SCAN+rVV10, 5.67 (9.1%) in optB88-vdW and 4.88 (7.8%) in RPBE. So rev-vdW-DF2 missed our pass mark (the same).", "Against 15 barriers of small molecules on Ru, Rh, Ir and NiAl, derived from measurements (three are those of functionals that match molecular beams, one of them RPBE), the mean absolute error was 0.41 eV (46% of the mean size) in rev-vdW-DF2, 0.50 (55%) in r²SCAN+rVV10, 0.35 (39%) in optB88-vdW and 0.16 (18%) in RPBE. On average rev-vdW-DF2 put the 7 from the gas 0.56 eV (77%) too low, the 5 splittings on the surface 0.29 eV (31%) too low and the 3 recombinations 0.28 eV (22%) too high. In rev-vdW-DF2, 29 differences between them of over 0.2 eV (0.87 on average) were 58% off, and 86% had the right sign. So rev-vdW-DF2 missed our pass mark (0.2 eV and 25%, with differences under 50% off and 85% right in sign). RPBE met it. Trends between faces are barely tested. No measured case had a halogen, a precursor or a large ligand, or was on Mo or a silicide.", "Against 9 binding energies of H, O and small molecules on Ru, Rh and Ir, derived from measurements, the mean absolute error was 0.33 eV (29% of the mean size) in rev-vdW-DF2, 0.49 (43%) in r²SCAN+rVV10, 0.33 (29%) in optB88-vdW and 0.29 (25%) in RPBE. In rev-vdW-DF2, all of them were too strong. RPBE's error is mostly that of NH₃ and two alkanes, which it binds too weakly or not at all. In rev-vdW-DF2, 7 differences between them of over 0.2 eV (0.61 on average) were 25% off, and 100% had the right sign. So rev-vdW-DF2 missed our pass mark (0.2 eV and 25%, with differences under 50% off and 85% right in sign). Trends between faces are barely tested. No measured case had a halogen, a precursor or a large ligand, or was on Mo or a compound."], "this_network": {"fragments": 86, "steps": {"with a saddle": 107, "with no saddle on their lowest proposed path": 9, "with an estimated top": 11, "dropped, since a fragment of theirs falls apart by itself": 1}, "layers": 14}, "how_steps_are_given": "Each functional's list is the reaction energy and the barrier (electronic, in eV), and log10 of the rate constant per second at 200, 300 and 400 °C. All are for the bare face, and count from reactants that lie apart, so crowding changes them. A rate is the constant times each reactant's coverage, and a landing's is for one site at its dose's pressure. The bonds and the prefactor are rev-vdW-DF2's, and the prefactor goes with the electronic barrier at 300 °C. The lists of fastest steps rank only scissions, chosen transfers and desorption, and not additions or most other reverse steps, which may be faster.", "cycle": {"simulation": "rev-vdW-DF2's at 400 °C", "outcome": "no growth of Ti5Si3, with solid SiC favoured", "route": "A closed route for one unit of film, which doesn't run at any useful rate. It's pieced together from the commonest steps in any of that simulation's cycles, with a preference for taking up a co-reactant and for ordinary by-products.", "net": {"reaction": "5 Ti(CH3)2Cp2(g) + 6 SiH3Cl(g) → Ti5Si3(s) + 10 CpH(g) + 10/3 CH3CH2CH3(g) + 3 SiH2Cl2(g) + 8/3 H2(g)", "electronic energy, and free energy at 200, 300 and 400 °C with each gas at 1 bar, in eV": {"rev-vdW-DF2": [0.12, -5.14, -6.28, -7.38], "r²SCAN+rVV10": [1.51, -3.75, -4.9, -5.99], "optB88-vdW": [1.3, -3.96, -5.1, -6.2], "RPBE": [-2.51, -7.77, -8.91, -10.0]}, "agreement": "The functionals agree on the sign at 300 °C, where they differ by up to 4.01 eV, or 64% of its mean size.", "by_other_methods": {"about": "Enthalpy at 298 K, partly from measurement. The gases and the solid's free atoms are in each method, in Gaussians, with rev-vdW-DF2's vibrations. The atoms condense by their elements' measured enthalpies of sublimation (CRC Handbook, 2000), and a compound forms from its elements in rev-vdW-DF2. It has no spin–orbit coupling, whose lowering of a heavy atom would put deposition further downhill. No rate or simulation uses it. Against the tabulated enthalpies of 12 reductions of gaseous halides and oxides by H₂, the mean absolute error was 0.46 eV (20% of the mean size) in ωB97M-V, 0.55 (23%) in ωB97M(2) and 0.35 (15%) in CCSD(T). So ωB97M-V missed our pass mark (0.5 eV and 15%). On the 26 reactions by which the slabs' methods were checked, the mean absolute error was 0.72 eV (21% of the mean size) in ωB97M-V, 0.85 (25%) in ωB97M(2) and 0.32 (9.4%) in CCSD(T). On the 3 that burn ligands, the mean absolute error was 1.68 eV (2.7% of the mean size) in ωB97M-V, 1.68 (2.7%) in ωB97M(2) and 0.32 (2.1%) in CCSD(T) (on the 1 that gave a value). No scored case had Rh or Ir.", "enthalpy_at_25_°C_eV": {"CCSD(T)": 0.85, "ωB97M-V": -2.06, "ωB97M(2)": 0.31}}}, "doses": [{"dose": "Ti(CH3)2Cp2", "sum": "5 Ti(CH3)2Cp2(g) + 3 Si* → Ti5Si3(s) + 10 cyclo[CCCCHCH]* + 10/3 CHCHC* + 160/3 H*", "steps": [{"step": "Ti(CH3)2Cp2(g) → Ti(CH3)2Cp2*", "times": "5", "rev-vdW-DF2": [-1.81, 0.0, 3.7, 3.7, 3.7], "r²SCAN+rVV10": [-1.92, 0.0, 3.7, 3.7, 3.7], "optB88-vdW": [-1.82, 0.0, 3.7, 3.7, 3.7], "RPBE": [-0.14, 0.0, 0.1, -0.1, -0.2]}, {"step": "Ti(CH3)2Cp2* → Ti(CH2)(CH3)Cp2* + H*", "times": "5", "note": "Its top isn't a converged saddle, but is held where a learned potential's was.", "rev-vdW-DF2": [-1.99, 0.57, 9.0, 9.7, 10.2], "r²SCAN+rVV10": [-1.88, 0.71, 7.5, 8.5, 9.2], "optB88-vdW": [-1.64, 0.69, 7.6, 8.6, 9.3], "RPBE": [-0.64, 1.22, 2.0, 3.9, 5.3], "log10_prefactor": 14.7}, {"step": "Ti(CH2)(CH3)Cp2* → Ti(CH3)Cp2* + CH2*", "times": "5", "rev-vdW-DF2": [-1.8, 1.02, 0.2, 2.4, 3.9], "r²SCAN+rVV10": [-1.89, 0.95, 0.9, 3.0, 4.4], "optB88-vdW": [-1.75, 0.77, 2.9, 4.6, 5.8], "RPBE": [-1.6, 0.31, 7.7, 8.6, 9.2], "bonds_at_the_saddle": "Ti–C 3.02 Å", "log10_prefactor": 11.3}, {"step": "Ti(CH3)Cp2* → TiCp2* + CH3*", "times": "5", "rev-vdW-DF2": [-0.87, 0.62, 7.0, 8.1, 8.9], "r²SCAN+rVV10": [-0.93, 0.71, 6.0, 7.3, 8.2], "optB88-vdW": [-0.86, 0.6, 7.2, 8.3, 9.0], "RPBE": [-0.85, 0.56, 7.5, 8.6, 9.3], "bonds_at_the_saddle": "Ti–C 3.20 Å", "log10_prefactor": 13.5}, {"step": "TiCp2* → Ti(cyclo[CCHCHCHCH])(Cp)* + H*", "times": "5", "rev-vdW-DF2": [-1.16, 0.76, 4.8, 6.2, 7.1], "r²SCAN+rVV10": [-1.19, 0.68, 5.7, 6.9, 7.7], "optB88-vdW": [-1.13, 0.78, 4.6, 6.0, 7.0], "RPBE": [-1.44, 0.55, 7.1, 8.1, 8.8], "bonds_at_the_saddle": "C–H 1.48 Å", "log10_prefactor": 12.9}, {"step": "Ti(cyclo[CCHCHCHCH])(Cp)* → Ti(Cp)* + cyclo[CCHCHCHCH]*", "times": "5", "note": "Its top isn't a converged saddle, but is held where a learned potential's was.", "rev-vdW-DF2": [0.05, 0.7, 6.1, 7.2, 8.0], "r²SCAN+rVV10": [0.02, 0.66, 6.6, 7.6, 8.3], "optB88-vdW": [0.05, 0.69, 6.3, 7.3, 8.1], "RPBE": [-0.12, 1.0, 2.9, 4.5, 5.7], "log10_prefactor": 13.3}, {"step": "Ti(Cp)* → Ti(cyclo[CCHCHCHCH])* + H*", "times": "5", "rev-vdW-DF2": [-0.74, 0.77, 5.8, 6.9, 7.7], "r²SCAN+rVV10": [-0.78, 0.84, 5.1, 6.4, 7.3], "optB88-vdW": [-0.58, 0.88, 4.6, 6.0, 6.9], "RPBE": [-0.17, 1.09, 2.4, 4.2, 5.4], "bonds_at_the_saddle": "C–H 1.52 Å", "log10_prefactor": 13.7}, {"step": "Ti(cyclo[CCHCHCHCH])* → Ti* + cyclo[CCHCHCHCH]*", "times": "5", "rev-vdW-DF2": [0.32, 0.75, 4.6, 5.9, 6.9], "r²SCAN+rVV10": [0.43, 0.9, 3.0, 4.6, 5.8], "optB88-vdW": [0.36, 0.74, 4.7, 6.1, 7.1], "RPBE": [0.55, 0.95, 2.5, 4.3, 5.5], "bonds_at_the_saddle": "Ti–C 3.96 Å", "log10_prefactor": 12.6}, {"step": "cyclo[CCHCHCHCH]* → cyclo[CCCHCHCH]* + H*", "times": "10", "rev-vdW-DF2": [-1.62, 0.3, 10.9, 11.2, 11.5], "r²SCAN+rVV10": [-1.73, 0.31, 10.7, 11.1, 11.4], "optB88-vdW": [-1.61, 0.34, 10.4, 10.8, 11.1], "RPBE": [-1.49, 0.37, 10.1, 10.6, 10.9], "bonds_at_the_saddle": "C–H 1.44 Å", "log10_prefactor": 13.8}, {"step": "cyclo[CCCHCHCH]* → cyclo[CCCCHCH]* + H*", "times": "10", "rev-vdW-DF2": [-0.99, 1.29, 0.8, 2.9, 4.4], "r²SCAN+rVV10": [-1.05, 1.36, 0.0, 2.2, 3.8], "optB88-vdW": [-0.93, 1.37, -0.1, 2.2, 3.8], "RPBE": [-0.78, 1.44, -0.9, 1.5, 3.3], "bonds_at_the_saddle": "C–H 1.68 Å", "log10_prefactor": 14.2}, {"step": "CH3* → CH2* + H*", "times": "5", "rev-vdW-DF2": [-0.64, 1.09, 3.4, 5.2, 6.5], "r²SCAN+rVV10": [-0.66, 1.12, 3.1, 4.9, 6.2], "optB88-vdW": [-0.59, 1.14, 2.8, 4.7, 6.1], "RPBE": [-0.45, 1.13, 2.9, 4.8, 6.1], "bonds_at_the_saddle": "C–H 1.54 Å", "log10_prefactor": 14.8}, {"step": "CH2* → CH* + H*", "times": "10", "rev-vdW-DF2": [-0.99, 0.52, 7.9, 8.8, 9.3], "r²SCAN+rVV10": [-1.1, 0.53, 7.8, 8.6, 9.2], "optB88-vdW": [-1.02, 0.53, 7.8, 8.7, 9.3], "RPBE": [-1.0, 0.49, 8.2, 9.0, 9.6], "bonds_at_the_saddle": "C–H 1.58 Å", "log10_prefactor": 13.3}, {"step": "2 CH* → C2H2*", "times": "10/3", "rev-vdW-DF2": [-0.47, 1.39, -2.3, 0.3, 2.1], "r²SCAN+rVV10": [-0.4, 1.49, -3.4, -0.6, 1.3], "optB88-vdW": [-0.41, 1.38, -2.3, 0.3, 2.2], "RPBE": [-0.48, 1.34, -1.8, 0.7, 2.5], "bonds_at_the_saddle": "C–C 2.36 Å", "log10_prefactor": 12.5}, {"step": "C2H2* → CHC* + H*", "times": "10/3", "rev-vdW-DF2": [-0.62, 1.06, 3.1, 4.8, 6.1], "r²SCAN+rVV10": [-0.68, 1.11, 2.6, 4.4, 5.7], "optB88-vdW": [-0.62, 1.12, 2.5, 4.4, 5.7], "RPBE": [-0.54, 1.12, 2.4, 4.3, 5.7], "bonds_at_the_saddle": "C–H 1.56 Å", "log10_prefactor": 14.2}, {"step": "CHC* + CH* → CHCHC*", "times": "10/3", "rev-vdW-DF2": [0.87, 2.06, -9.7, -5.8, -3.1], "r²SCAN+rVV10": [0.98, 2.25, -11.8, -7.5, -4.6], "optB88-vdW": [0.86, 2.11, -10.3, -6.3, -3.5], "RPBE": [0.77, 2.11, -10.2, -6.2, -3.5], "bonds_at_the_saddle": "C–C 1.91 Å", "log10_prefactor": 12.3}, {"step": "Ti* → Ti(s)", "times": "5", "reaction_energy_eV": {"rev-vdW-DF2": 0.0, "r²SCAN+rVV10": -0.03, "optB88-vdW": -0.03, "RPBE": 0.03}}, {"step": "Ti(s) + Si* → TiSi(s)", "times": "5", "reaction_energy_eV": {"rev-vdW-DF2": -1.29, "r²SCAN+rVV10": -1.45, "optB88-vdW": -1.22, "RPBE": -1.39}}, {"step": "5/2 TiSi(s) → 1/2 Ti5Si3(s) + Si*", "times": "2", "reaction_energy_eV": {"rev-vdW-DF2": 0.51, "r²SCAN+rVV10": 0.6, "optB88-vdW": 0.47, "RPBE": 0.6}}]}, {"dose": "SiH3Cl", "sum": "10 cyclo[CCCCHCH]* + 6 SiH3Cl(g) + 10/3 CHCHC* + 160/3 H* → 10 CpH(g) + 10/3 CH3CH2CH3(g) + 3 SiH2Cl2(g) + 8/3 H2(g) + 3 Si*", "steps": [{"step": "SiH3Cl(g) → SiH3Cl*", "times": "6", "rev-vdW-DF2": [-2.65, 0.0, 5.0, 5.0, 4.9], "r²SCAN+rVV10": [-2.79, 0.0, 5.0, 5.0, 4.9], "optB88-vdW": [-2.54, 0.0, 5.0, 5.0, 4.9], "RPBE": [-1.71, 0.0, 5.0, 5.0, 4.9]}, {"step": "SiH3Cl* → SiH2Cl* + H*, with no saddle by assumption", "times": "6", "note": "Many starts of SiH3Cl* fell apart as they relaxed on the learned potential PET-MAD, so the simulation lets it split and rejoin with no saddle, beside any path that has one. DFT didn't test that.", "reaction_energy_eV": {"rev-vdW-DF2": -1.08, "r²SCAN+rVV10": -1.15, "optB88-vdW": -1.05, "RPBE": -0.99}}, {"step": "SiH2Cl* → SiHCl* + H*", "times": "3", "rev-vdW-DF2": [-0.84, 0.37, 9.3, 9.9, 10.4], "r²SCAN+rVV10": [-0.84, 0.53, 7.6, 8.6, 9.2], "optB88-vdW": [-0.83, 0.37, 9.3, 10.0, 10.4], "RPBE": [-0.76, 0.51, 7.8, 8.7, 9.4], "bonds_at_the_saddle": "Si–H 2.04 Å", "log10_prefactor": 13.2}, {"step": "SiHCl* → SiCl* + H*", "times": "3", "rev-vdW-DF2": [-0.52, 0.72, 5.5, 6.8, 7.7], "r²SCAN+rVV10": [-0.53, 0.81, 4.5, 6.0, 7.0], "optB88-vdW": [-0.5, 0.77, 5.0, 6.4, 7.3], "RPBE": [-0.45, 0.79, 4.7, 6.2, 7.2], "bonds_at_the_saddle": "Si–H 2.17 Å", "log10_prefactor": 13.1}, {"step": "cyclo[CCCCHCH]* + H* → cyclo[CCCHCHCH]*", "times": "10", "rev-vdW-DF2": [0.99, 2.27, -10.6, -6.4, -3.4], "r²SCAN+rVV10": [1.05, 2.41, -12.0, -7.6, -4.5], "optB88-vdW": [0.93, 2.3, -10.9, -6.6, -3.6], "RPBE": [0.78, 2.22, -10.0, -5.9, -3.0], "bonds_at_the_saddle": "C–H 1.68 Å", "log10_prefactor": 13.6}, {"step": "cyclo[CCCHCHCH]* + H* → cyclo[CCHCHCHCH]*", "times": "10", "rev-vdW-DF2": [1.62, 1.91, -6.7, -3.2, -0.8], "r²SCAN+rVV10": [1.73, 2.04, -8.1, -4.3, -1.7], "optB88-vdW": [1.61, 1.95, -7.1, -3.6, -1.0], "RPBE": [1.49, 1.86, -6.1, -2.7, -0.3], "bonds_at_the_saddle": "C–H 1.44 Å", "log10_prefactor": 13.6}, {"step": "cyclo[CCHCHCHCH]* + H* → (Cp)*", "times": "10", "rev-vdW-DF2": [0.9, 1.66, -4.7, -1.6, 0.6], "r²SCAN+rVV10": [1.01, 1.79, -6.0, -2.7, -0.4], "optB88-vdW": [0.83, 1.65, -4.6, -1.5, 0.7], "RPBE": [0.69, 1.54, -3.4, -0.5, 1.5], "bonds_at_the_saddle": "C–H 1.53 Å", "log10_prefactor": 13.0}, {"step": "(Cp)* + H* → CpH*", "times": "10", "rev-vdW-DF2": [1.38, 1.88, -6.7, -3.3, -0.8], "r²SCAN+rVV10": [1.42, 2.0, -8.0, -4.3, -1.7], "optB88-vdW": [1.42, 1.95, -7.5, -3.9, -1.4], "RPBE": [1.39, 1.88, -6.8, -3.3, -0.9], "bonds_at_the_saddle": "C–H 1.45 Å", "log10_prefactor": 13.3}, {"step": "CpH* → CpH(g)", "times": "10", "rev-vdW-DF2": [2.26, 2.26, -5.9, -1.8, 1.1], "r²SCAN+rVV10": [2.37, 2.37, -7.2, -2.8, 0.2], "optB88-vdW": [2.1, 2.1, -4.2, -0.4, 2.3], "RPBE": [0.77, 0.77, 9.9, 11.3, 12.2], "log10_prefactor": 18.1}, {"step": "CHCHC* + H* → CH2CHC*", "times": "10/3", "rev-vdW-DF2": [1.35, 2.09, -8.7, -4.8, -2.1], "r²SCAN+rVV10": [1.45, 2.23, -10.2, -6.1, -3.2], "optB88-vdW": [1.31, 2.14, -9.2, -5.2, -2.5], "RPBE": [1.19, 2.06, -8.3, -4.5, -1.9], "bonds_at_the_saddle": "C–H 1.49 Å", "log10_prefactor": 13.6}, {"step": "CH2CHC* + H* → CH3CHC*", "times": "10/3", "rev-vdW-DF2": [0.97, 1.62, -3.6, -0.6, 1.5], "r²SCAN+rVV10": [1.05, 1.74, -4.8, -1.6, 0.7], "optB88-vdW": [0.97, 1.64, -3.8, -0.7, 1.4], "RPBE": [0.87, 1.56, -2.9, 0.0, 2.0], "bonds_at_the_saddle": "C–H 1.78 Å", "log10_prefactor": 13.7}, {"step": "CH3CHC* + H* → CH3CH2C*", "times": "10/3", "rev-vdW-DF2": [0.86, 1.66, -3.9, -0.8, 1.3], "r²SCAN+rVV10": [0.88, 1.75, -5.0, -1.7, 0.6], "optB88-vdW": [0.8, 1.62, -3.5, -0.5, 1.6], "RPBE": [0.56, 1.44, -1.6, 1.0, 2.9], "bonds_at_the_saddle": "C–H 1.83 Å", "log10_prefactor": 13.7}, {"step": "CH3CH2C* + H* → CH3CH2CH*", "times": "10/3", "rev-vdW-DF2": [1.07, 1.54, -3.1, -0.3, 1.8], "r²SCAN+rVV10": [1.18, 1.66, -4.4, -1.3, 0.8], "optB88-vdW": [1.08, 1.59, -3.6, -0.7, 1.4], "RPBE": [1.01, 1.53, -3.0, -0.2, 1.8], "bonds_at_the_saddle": "C–H 1.56 Å", "log10_prefactor": 13.3}, {"step": "CH3CH2CH* + H* → CH3CH2CH2*", "times": "10/3", "rev-vdW-DF2": [0.74, 1.72, -5.0, -1.8, 0.4], "r²SCAN+rVV10": [0.77, 1.84, -6.2, -2.8, -0.4], "optB88-vdW": [0.71, 1.7, -4.8, -1.6, 0.6], "RPBE": [0.57, 1.69, -4.6, -1.5, 0.7], "bonds_at_the_saddle": "C–H 1.95 Å", "log10_prefactor": 13.3}, {"step": "CH3CH2CH2* + H* → CH3CH2CH3*", "times": "10/3", "rev-vdW-DF2": [1.89, 2.21, -9.9, -5.8, -2.9], "r²SCAN+rVV10": [1.99, 2.35, -11.4, -7.0, -3.9], "optB88-vdW": [1.8, 2.21, -9.9, -5.8, -2.8], "RPBE": [1.45, 2.15, -9.3, -5.3, -2.4], "bonds_at_the_saddle": "C–H 1.46 Å", "log10_prefactor": 13.7}, {"step": "CH3CH2CH3* → CH3CH2CH3(g)", "times": "10/3", "rev-vdW-DF2": [0.48, 0.48, 11.6, 12.4, 12.9], "r²SCAN+rVV10": [0.54, 0.54, 11.0, 11.8, 12.4], "optB88-vdW": [0.51, 0.51, 11.4, 12.2, 12.7], "RPBE": [-0.24, 0.0, 13.0, 13.1, 13.1], "log10_prefactor": 16.6}, {"step": "SiCl* → Cl* + Si*", "times": "3", "rev-vdW-DF2": [-1.47, 0.06, 11.9, 12.0, 12.0], "r²SCAN+rVV10": [-1.6, 0.08, 11.6, 11.8, 11.9], "optB88-vdW": [-1.46, 0.03, 12.1, 12.2, 12.2], "RPBE": [-1.27, 0.06, 11.9, 12.0, 12.0], "bonds_at_the_saddle": "Si–Cl 2.59 Å", "log10_prefactor": 12.5}, {"step": "SiH2Cl* + Cl* → SiH2Cl2*, with no saddle by assumption", "times": "3", "note": "Many starts of SiH2Cl2* fell apart as they relaxed on the learned potential PET-MAD, so the simulation lets it split and rejoin with no saddle, beside any path that has one. DFT didn't test that.", "reaction_energy_eV": {"rev-vdW-DF2": 1.69, "r²SCAN+rVV10": 1.73, "optB88-vdW": 1.67, "RPBE": 1.35}}, {"step": "SiH2Cl2* → SiH2Cl2(g)", "times": "3", "rev-vdW-DF2": [2.7, 2.7, -10.9, -6.0, -2.6], "r²SCAN+rVV10": [2.83, 2.83, -12.4, -7.3, -3.7], "optB88-vdW": [2.6, 2.6, -9.9, -5.2, -1.9], "RPBE": [1.68, 1.68, -0.1, 2.9, 5.0], "log10_prefactor": 17.7}, {"step": "2 H* → H2*", "times": "8/3", "rev-vdW-DF2": [2.3, 2.41, -12.1, -7.6, -4.4], "r²SCAN+rVV10": [2.49, 2.59, -14.1, -9.2, -5.8], "optB88-vdW": [2.28, 2.4, -12.1, -7.5, -4.4], "RPBE": [2.16, 2.29, -10.9, -6.5, -3.5], "bonds_at_the_saddle": "H–H 0.84 Å", "log10_prefactor": 13.6}, {"step": "H2* → H2(g)", "times": "8/3", "rev-vdW-DF2": [0.38, 0.38, 10.9, 11.4, 11.8], "r²SCAN+rVV10": [0.42, 0.42, 10.5, 11.1, 11.5], "optB88-vdW": [0.36, 0.36, 11.2, 11.7, 12.0], "RPBE": [0.17, 0.17, 13.0, 13.1, 13.1], "log10_prefactor": 14.8}]}]}, "competing_reactions": {"fastest_steps_of_each_reactant_and_ligand": {"Ti(CH3)2Cp2*": [{"step": "Ti(CH3)2Cp2* → Ti(CH2)(CH3)Cp2* + H*", "values": "as above"}, {"step": "Ti(CH3)2Cp2* → Ti(cyclo[CCHCHCHCH])(CH3)2(Cp)* + H*", "rev-vdW-DF2": [-1.57, 0.46, 8.7, 9.4, 9.9], "r²SCAN+rVV10": [-1.55, 0.54, 7.9, 8.7, 9.3], "optB88-vdW": [-1.44, 0.47, 8.6, 9.3, 9.8], "RPBE": [-0.82, 0.74, 5.7, 6.9, 7.8], "bonds_at_the_saddle": "C–H 1.72 Å", "log10_prefactor": 13.4}, {"step": "Ti(CH3)2Cp2* → Ti(CH3)2(Cp)* + (Cp)*", "note": "Its top isn't a converged saddle, but is held where a learned potential's was.", "rev-vdW-DF2": [-2.51, 8.4, 9.2, 9.7], "r²SCAN+rVV10": [-2.44, 0.42, 8.6, 9.3, 9.8], "optB88-vdW": [-2.22, 0.42, 8.6, 9.4, 9.9], "RPBE": [-1.46, 8.4, 9.2, 9.7], "log10_prefactor": 13.1}, {"step": "Ti(CH3)2Cp2* → Ti(CH3)2Cp2(g)", "rev-vdW-DF2": [1.81, 1.81, -1.1, 2.2, 4.6], "r²SCAN+rVV10": [1.92, 1.92, -2.3, 1.3, 3.7], "optB88-vdW": [1.82, 1.82, -1.2, 2.2, 4.5], "RPBE": [0.14, 0.14, 13.0, 13.1, 13.1], "log10_prefactor": 18.2}], "SiH3Cl*": [{"step": "SiH3Cl* → SiH2Cl* + H*, with no saddle by assumption", "values": "as above"}, {"step": "SiH3Cl* → SiH3* + Cl*", "note": "Its lowest proposed path only rose, with no saddle, so the barrier is a lower bound for that path.", "rev-vdW-DF2": [-1.53, 0.03, 12.6, 12.6, 12.7], "r²SCAN+rVV10": [-1.57, 0.06, 12.2, 12.3, 12.4], "optB88-vdW": [-1.52, 0.02, 12.7, 12.8, 12.8], "RPBE": [-1.34, 0.03, 12.6, 12.7, 12.7], "log10_prefactor": 12.9}, {"step": "SiH3Cl* → SiH2Cl* + H*", "rev-vdW-DF2": [-1.08, 0.33, 9.7, 10.3, 10.6], "r²SCAN+rVV10": [-1.15, 0.37, 9.3, 10.0, 10.4], "optB88-vdW": [-1.05, 0.35, 9.5, 10.1, 10.5], "RPBE": [-0.99, 0.37, 9.3, 10.0, 10.4], "bonds_at_the_saddle": "Si–H 2.16 Å", "log10_prefactor": 13.2}, {"step": "SiH3Cl* → SiH3Cl(g)", "rev-vdW-DF2": [2.65, 2.65, -10.9, -6.1, -2.8], "r²SCAN+rVV10": [2.79, 2.79, -12.5, -7.4, -3.8], "optB88-vdW": [2.54, 2.54, -9.8, -5.2, -2.0], "RPBE": [1.71, 1.71, -0.9, 2.2, 4.3], "log10_prefactor": 17.2}], "CH3*": [{"step": "CH3* → CH2* + H*", "values": "as above"}, {"step": "CH3* → CH3(g)", "rev-vdW-DF2": [3.22, 3.22, -16.3, -10.5, -6.4], "r²SCAN+rVV10": [3.15, 3.15, -15.5, -9.9, -5.9], "optB88-vdW": [3.12, 3.12, -15.3, -9.7, -5.7], "RPBE": [2.5, 2.5, -8.7, -4.2, -1.1], "log10_prefactor": 17.8}], "(Cp)*": [{"step": "(Cp)* → cyclo[CCHCHCHCH]* + H*", "rev-vdW-DF2": [-0.9, 0.76, 6.1, 7.3, 8.1], "r²SCAN+rVV10": [-1.01, 0.78, 5.9, 7.1, 8.0], "optB88-vdW": [-0.83, 0.82, 5.4, 6.8, 7.7], "RPBE": [-0.69, 0.85, 5.1, 6.5, 7.4], "bonds_at_the_saddle": "C–H 1.53 Å", "log10_prefactor": 14.0}]}, "the_precursor_alone": {"about": "One dose and purge of the precursor on the clean face at 400 °C, in rev-vdW-DF2's simulation.", "gases_given_off_less_taken_up_per_nm2": {"H2(g)": 3.4, "Ti(CH3)2Cp2(g)": -0.81}, "left_on_each_nm2": {"H*": 2.1, "cyclo[CCCCHCH]*": 1.6, "C*": 0.82, "Ti*": 0.81, "C2H2*": 0.39}, "one_of_its_routes": "Ti(CH3)2Cp2(g) → Ti* + 2 cyclo[CCCCHCH]* + 5 H2(g) + C2H2*", "steps": [{"step": "Ti(CH3)2Cp2(g) → Ti(CH3)2Cp2*", "values": "as above"}, {"step": "Ti(CH3)2Cp2* → Ti(CH3)2(Cp)* + (Cp)*", "values": "as above"}, {"step": "Ti(CH3)2(Cp)* → Ti(CH3)(Cp)* + CH3*", "rev-vdW-DF2": [-0.91, 0.41, 7.9, 8.6, 9.2], "r²SCAN+rVV10": [-0.93, 0.49, 7.1, 8.0, 8.6], "optB88-vdW": [-0.85, 7.6, 8.4, 9.0], "RPBE": [-0.77, 0.49, 7.0, 7.9, 8.6], "bonds_at_the_saddle": "Ti–C 2.78 Å", "log10_prefactor": 12.3}, {"step": "Ti(CH3)(Cp)* → Ti(Cp)* + CH3*", "rev-vdW-DF2": [-0.81, 0.61, 6.2, 7.5, 8.4], "r²SCAN+rVV10": [-0.83, 0.68, 5.4, 6.9, 7.9], "optB88-vdW": [-0.84, 0.6, 6.4, 7.6, 8.5], "RPBE": [-1.29, 0.27, 9.9, 10.5, 11.0], "bonds_at_the_saddle": "Ti–C 2.62 Å", "log10_prefactor": 12.9}, {"step": "Ti(Cp)* → Ti(cyclo[CCHCHCHCH])* + H*", "values": "as above"}, {"step": "Ti(cyclo[CCHCHCHCH])* → Ti* + cyclo[CCHCHCHCH]*", "values": "as above"}, {"step": "(Cp)* → cyclo[CCHCHCHCH]* + H*", "values": "as above"}, {"step": "cyclo[CCHCHCHCH]* → cyclo[CCCHCHCH]* + H*", "times": "2", "values": "as above"}, {"step": "cyclo[CCCHCHCH]* → cyclo[CCCCHCH]* + H*", "times": "2", "values": "as above"}, {"step": "CH3* → CH2* + H*", "times": "2", "values": "as above"}, {"step": "CH2* → CH* + H*", "times": "2", "values": "as above"}, {"step": "2 CH* → C2H2*", "values": "as above"}, {"step": "2 H* → H2*", "times": "5", "values": "as above"}, {"step": "H2* → H2(g)", "times": "5", "values": "as above"}]}, "by_thermodynamics": {"about": "Each reactant's most favourable overall reaction by itself or with the film, whatever its rate, among the calculated solids and this network's gases, by rev-vdW-DF2's free energy at 300 °C.", "Ti(CH3)2Cp2": {"reaction": "76/5 Ti5Si3(s) + Ti(CH3)2Cp2(g) → 57/5 Ti5Si4(s) + 8 TiH2(s) + 12 TiC(s)", "electronic energy, and free energy at 200, 300 and 400 °C with each gas at 1 bar, in eV": {"rev-vdW-DF2": [-22.35, -21.2, -20.69, -20.15], "r²SCAN+rVV10": [-23.09, -21.93, -21.42, -20.89], "optB88-vdW": [-23.26, -22.11, -21.6, -21.06], "RPBE": [-13.84, -12.68, -12.17, -11.64]}, "agreement": "The functionals agree on the sign at 300 °C, where they differ by up to 9.43 eV, or 50% of its mean size."}, "SiH3Cl": {"reaction": "13/5 Ti5Si3(s) + SiH3Cl(g) → 11/5 Ti5Si4(s) + 1/2 TiCl2(s) + 3/2 TiH2(s)", "electronic energy, and free energy at 200, 300 and 400 °C with each gas at 1 bar, in eV": {"rev-vdW-DF2": [-3.24, -2.09, -1.87, -1.64], "r²SCAN+rVV10": [-3.33, -2.18, -1.96, -1.73], "optB88-vdW": [-3.29, -2.14, -1.91, -1.69], "RPBE": [-1.82, -0.67, -0.45, -0.22]}, "agreement": "The functionals agree on the sign at 300 °C, where they differ by up to 1.51 eV, or 98% of its mean size."}}, "decomposition_in_the_gas": {"method": "Single points in Gaussian bases in our DFT code, on PBE0-D3(BJ) structures, for the single steps that a search with the learned potential OrbMol-v2 found likeliest. Saddles have transition-state theory's rates, and bonds that break without one a ceiling, from rejoining at every collision. The rates are for 10 Pa of the vapour in 100 Pa of N2, and are forward ones alone, so less is lost where the products rejoin. Surfaces, chains and routes of several steps aren't counted, and can be far faster. Against 5 measured rates of silanes' and aluminium alkyls' eliminations at high pressure, the rates were off by a mean factor of 18.1 in ωB97M-V, 19.8 in PBE0-D3(BJ) and 86.0 in r²SCAN-D4. As free-energy barriers, in ωB97M-V, 8 differences between them of over 0.2 eV (0.68 on average) were 29% off, and 100% had the right sign. So ωB97M-V missed our pass mark (tenfold, with differences under 50% off and 85% right in sign). No transition metal's rate was checked, nor the slowing at low pressure. These rates aren't in the simulation.", "Ti(CH3)2Cp2": {"fastest_at_400_°C": "Ti(CH3)2Cp2 → Ti(CH3)Cp2 + CH3", "log10 of a ceiling on the calculated channels' forward rate per second at 200, 300 and 400 °C": {"ωB97M-V": [1.0, 4.1, 6.0], "PBE0-D3(BJ)": [1.0, 4.1, 6.0], "r²SCAN-D4": [0.5, 3.6, 5.8], "ωB97M(2)": [-0.6, 2.1, 4.5], "CCSD(T)": [-0.4, 2.2, 4.4]}}, "SiH3Cl": {"fastest_at_400_°C": "SiH3Cl → SiHCl + H2", "log10 of the calculated channels' forward rate per second at 200, 300 and 400 °C": {"ωB97M-V": [-16.1, -11.2, -7.7], "PBE0-D3(BJ)": [-14.9, -10.2, -6.9], "r²SCAN-D4": [-14.4, -9.8, -6.6], "ωB97M(2)": [-17.2, -12.1, -8.5], "CCSD(T)": [-16.5, -11.5, -8.0]}}}}, "simulated_growth": {"about": "Simulated every 25 °C. Growth is the metal's atoms a nm² in the last cycle, and counts from 0.15. It's unlimited, as in chemical vapour deposition, if it's over 30 or if a dose of the precursor by itself still deposits over a quarter as much after 200 to 1,900 s of it, on the shared steps, which lack any traps or routes that this cycle's add. That deposit may then still be changing, by tenfold or more. What one reactant deposits otherwise is named at about that share, and etching is a net loss of the metal. Such rates assume an endless supply of gas. Self-limited growth needn't be saturated, since the cycle may clear the residues that stop a reactant by itself. A window is where growth is self-limited, the metal's share of the deposit is within 9 at.% of the film's, the precursor doesn't go on depositing with its residues, and no foreign solid is named. One is named only if it's favoured at the end of every dose (in unlimited growth, of the precursor's), among the elements and the incomplete set of compounds, nearly all binary, that were calculated. The face also has to hold over one atom a nm² of each of its foreign elements, even if only in whole ligands, so a solid may be favoured within a window too. Of several, the one that gains most for each of its atoms is named, though another may be more stable. Where the cycles swing, and no solid passes that test in all of them, one that passes it in over half of them is named. All four functionals put every checked deposition from a halide, a carbonyl or RuO4 too far uphill, by about half of its enthalpy's mean size, so a lack of growth, or etching, may be false even where they agree.", "doubt": "The precursor's carbon has no sink in the model's main runs, so any that stays shuts the face, and limits the growth by assumption. A lack of deposition by the precursor alone, or a window's upper end, is therefore no sign that it's stable. In the other limit, if its carbon can also become graphite with no barrier, which may be too easy, the precursor alone still stops up to 650 °C in rev-vdW-DF2. Other residues, or fragments that don't reach bare C, can still shut the face, so that is no sign of stability either.", "rev-vdW-DF2": {"outcomes": {"50 to 75 °C": "no growth of Ti5Si3, with solid TiC favoured", "100 to 200 °C": "no growth of Ti5Si3", "225 to 650 °C": "no growth of Ti5Si3, with solid SiC favoured"}, "°C": [100, 150, 200, 250, 300, 350, 400], "Ti in a cycle": [0, 0, 0, 0, 0, 0, 0], "Si in a cycle": [0, 0, 0, 0, 0, 0, 0], "Ti from the precursor alone, with no sink for its carbon": [0, 0, 0, 0, 0, 0, 0], "Ti from the precursor alone, if its residues can form solids, and its carbon graphite, with no barrier": [0, 0, 0, 0, 0, 0, 0], "C left in broken ligands by its first dose": [9.3, 9.4, 9.4, 9.1, 9.2, 10, 9.8], "at_400_°C_where_the_cycles_give_no_growth": {"left_on_each_nm2": {"Si*": 20, "C*": 3.3, "H*": 2.1, "CHCHC*": 0.89}}}, "r²SCAN+rVV10": {"outcomes": {"50 to 125 °C": "no growth of Ti5Si3, with solid TiC favoured", "150 °C": "no growth of Ti5Si3", "175 °C": "no growth of Ti5Si3, with solid TiC favoured", "200 to 225 °C": "no growth of Ti5Si3", "250 to 650 °C": "no growth of Ti5Si3, with solid SiC favoured"}, "°C": [100, 150, 200, 250, 300, 350, 400], "Ti in a cycle": [0, 0, 0, 0, 0, 0, 0], "Si in a cycle": [0, 0, 0.011, 0, 0, 0, 0], "Ti from the precursor alone, with no sink for its carbon": [0, 0, 0, 0, 0, 0, 0], "Ti from the precursor alone, if its residues can form solids, and its carbon graphite, with no barrier": [0, 0, 0, 0, 0, 0, 0], "still_changing_in_the_last_cycle": "275 °C", "C left in broken ligands by its first dose": [9.0, 9.5, 9.6, 9.2, 9.1, 9.5, 10], "at_400_°C_where_the_cycles_give_no_growth": {"left_on_each_nm2": {"Si*": 18, "H*": 2.1, "C*": 1.9, "cyclo[CCCCHCH]*": 1.6}}}, "optB88-vdW": {"outcomes": {"50 to 75 °C": "no growth of Ti5Si3, with solid TiC favoured", "100 to 125 °C": "no growth of Ti5Si3, with solid TiH2 favoured", "150 to 200 °C": "no growth of Ti5Si3", "225 to 650 °C": "no growth of Ti5Si3, with solid SiC favoured"}, "°C": [100, 150, 200, 250, 300, 350, 400], "Ti in a cycle": [0, 0, -0.017, 0, 0, 0, 0], "Si in a cycle": [0, 0, -0.01, 0, 0, 0, 0], "Ti from the precursor alone, with no sink for its carbon": [0, 0, 0, 0, 0, 0, 0], "Ti from the precursor alone, if its residues can form solids, and its carbon graphite, with no barrier": [0, 0, 0, 0, 0, 0, 0], "still_changing_in_the_last_cycle": "225 °C", "C left in broken ligands by its first dose": [9.3, 9.4, 9.4, 9.2, 9.6, 11, 10], "at_400_°C_where_the_cycles_give_no_growth": {"left_on_each_nm2": {"Si*": 18, "C*": 2.4, "H*": 2.1, "cyclo[CCCCHCH]*": 1.3}}}, "RPBE": {"outcomes": {"50 to 325 °C": "no growth of Ti5Si3", "350 to 650 °C": "no growth of Ti5Si3, with solid SiC favoured"}, "°C": [100, 150, 200, 250, 300, 350, 400], "Ti in a cycle": [0, 0, 0, 0, 0, 0, 0], "Si in a cycle": [0, 0.0066, 0, 0, 0, 0, 0], "Ti from the precursor alone, with no sink for its carbon": [0, 0, 0, 0, 0, 0, 0], "Ti from the precursor alone, if its residues can form solids, and its carbon graphite, with no barrier": [0, 0, 0, 0, 0, 0, 0], "still_changing_in_the_last_cycle": "150 °C", "C left in broken ligands by its first dose": [0, 0.0052, 0.011, 0.02, 0.034, 0.052, 0.079], "at_400_°C_where_the_cycles_give_no_growth": {"left_on_each_nm2": {"Si*": 17, "C*": 2.1, "H*": 2.1}}}, "rev-vdW-DF2, if every adsorbate crowds every other": {"50 to 175 °C": "no growth of Ti5Si3, with solid TiC favoured", "200 to 325 °C": "no growth of Ti5Si3", "350 to 375 °C": "no growth of Ti5Si3, with solid SiC favoured", "400 to 425 °C": "no growth of Ti5Si3", "450 to 650 °C": "no growth of Ti5Si3, with solid SiC favoured"}, "rev-vdW-DF2, if a metal atom can join or leave the film with one halogen, as at a kink": {"50 to 75 °C": "no growth of Ti5Si3, with solid TiC favoured", "100 to 200 °C": "no growth of Ti5Si3", "225 to 650 °C": "no growth of Ti5Si3, with solid SiC favoured"}}, "one_simulated_cycle": {"about": "Cycle 100 of rev-vdW-DF2's simulation at 400 °C, on each nm². Only the largest amounts are given.", "doses": [{"dose": "Ti(CH3)2Cp2", "gases_given_off_less_taken_up": {}, "left_after_its_purge": {"Si*": 20, "C*": 3.3, "H*": 2.1, "CHCHC*": 0.88, "cyclo[CCCCHCH]*": 0.75}, "change_in_solids": {}}, {"dose": "SiH3Cl", "gases_given_off_less_taken_up": {}, "left_after_its_purge": {"Si*": 20, "C*": 3.3, "H*": 2.1, "CHCHC*": 0.89, "cyclo[CCCCHCH]*": 0.75}, "change_in_solids": {}}]}, "simulated_window_up_to_400_°C": {"rev-vdW-DF2": "none", "r²SCAN+rVV10": "none", "optB88-vdW": "none", "RPBE": "none", "agreement": "No functional has one.", "rev-vdW-DF2, if every adsorbate crowds every other": "none", "rev-vdW-DF2, if a metal atom can join or leave the film with one halogen, as at a kink": "none"}}